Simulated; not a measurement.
{"formula": "Rb2As2Se3S", "space_group": "P1", "property": "refractive index and optical absorption", "method": {"name": "r²SCAN+rVV10 by independent particles, moved to HSE06's gap, without excitons, local fields, phonons or spin–orbit coupling", "program": "dft", "known_error": "In our tests on 54 crystals with direct gaps over 1.2 eV, it missed the refractive index measured below the gap by 3% on average, while Abbe numbers were about a quarter too high, and absorption near the edge was often only half the measured."}, "notes": ["Local fields, which are strong in a molecule or a molecular ion, would lower the index most along its bonds, and can halve the birefringence.", "The onsets share the error of HSE06's gap. In our tests on 150 semiconductors to which it gave 1 to 4 eV, HSE06 missed the measured gap by 0.3 eV on average, and was up to about 1 eV too narrow in ionic ones.", "Coordinates of k are in the reciprocal axes of the conventional cell.", "The remaining notes are on the crystal's structure and ground state.", "The gap in r²SCAN+rVV10 is typically 20 to 30% too narrow, by our tests."], "caution": "The crystal's structure or ground state is in some doubt; see the notes after the results.", "structure": {"cell": {"a": 6.496, "b": 6.798, "c": 6.767, "alpha": 113.93, "beta": 101.28, "gamma": 99.97}, "sites": [["Rb", "1a", 0, 0, 0], ["Rb", "1a", 0.4006, 0.4018, 0.7385], ["As", "1a", 0.6512, -0.0623, 0.4577], ["As", "1a", 0.8031, 0.4357, 0.351], ["Se", "1a", 0.4551, 0.5306, 0.3003], ["Se", "1a", 0.5216, -0.014, 0.1338], ["Se", "1a", 0.9984, 0.8665, 0.4499], ["S", "1a", 0.8956, 0.4554, 0.6857]], "relaxed_in": "r²SCAN+rVV10", "starting_structure": "a calculated one from the Open Quantum Materials Database"}, "values": {"refractive_index_at_long_wavelengths": 2.45, "electronic_permittivity": 5.99, "refractive_index_at_589_nm": 2.8, "refractive_index_at_589_nm_by_polarisation": {"at 30° from c": 2.16, "at 35° from a": 2.58, "at 13° from b": 3.49}, "birefringence_at_long_wavelengths": 0.818, "birefringence_at_589_nm": 1.327, "abbe_number": null, "onset_of_direct_absorption_at_1_per_μm_eV": 2.52, "onset_above_band_gap_eV": 0.27, "onset_of_direct_absorption_at_10_per_μm_eV": 2.72, "direct_absorption_at_589_nm_per_μm": 0, "efficiency_of_an_ideal_solar_cell_0.5_μm_thick_by_direct_absorption_percent": 10.6}, "ground_state": {"method": "r²SCAN+rVV10", "program": "dft", "energy_above_hull_meV_per_atom": 29, "magnetic_order": "none"}, "notes_on_the_results": {"notes": ["Every transition is moved up by 0.53 eV, which makes the least direct gap 2.52 eV, as in HSE06. The band gap in HSE06 is 2.25 eV, and without phonons nothing is absorbed between the two.", "The transition across r²SCAN+rVV10's least direct gap, at a point near k = (−0.52, 0.26, 0.33), is weak: its Kane energy 2|p|²/m is 0.46 eV, as a mean over polarisations. The first transition at that point whose mean Kane energy is 1 eV or more lies 0.92 eV higher.", "Some polarisation reaches 1 per μm at 2.52 eV, and at 2.66 eV all of them do, a spread of 0.14 eV. The first polarisation lies at 21° from b and the last at 37° from c, 86° apart.", "Up to 10 eV, the mean ε₂, smoothed by 0.1 eV, has peaks of 10 at 3.1 eV and 5.7 at 7.3 eV.", "The mean index rises by 0.6321 from 656 to 486 nm, for an Abbe number of 2.9, which doesn't count, since the crystal absorbs at or near those wavelengths.", "Sunlight (AM1.5G) offers 9.8 mA/cm² above the band gap of 2.25 eV, of which a film 500 nm thick on a mirror, with no reflection at its front, absorbs 5.9 by direct transitions. With only the radiative loss of a perfect absorber with that gap, a film's efficiency would be 10.6%.", "The remaining notes are on the crystal's structure and ground state.", "The crystal's relaxation moved far from the starting structure."]}, "run_times": {"this_property": ["HSE06 single point with band energies (8 atoms, 48 k-points, bands at 7 k-points): 20 s on 16 vCPUs (AMD EPYC).", "r²SCAN+rVV10 single point with independent-particle optics (8 atoms, 64 k-points, 96 bands, k·p interpolation between the k-points): 77 s on 4 vCPUs (Intel Xeon).", "r²SCAN+rVV10 single point with independent-particle optics (8 atoms, 64 k-points, 1 k-point for the optics, 17 empty bands): 69 s on 4 vCPUs (Intel Xeon).", "Together these used 15 vCPU-minutes."]}}